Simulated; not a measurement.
{"material": "amorphous Al₇₇La₁₈Si₅ oxide", "nominal_atomic_percent": {"Al": 30.5, "La": 7.13, "O": 60.4, "Si": 1.98}, "how_its_cells_were_made": "The learned potential PET-MAD-S 1.6 cooled 6 melts of about 101 atoms (starting temperature 3200 to 3800 K) at 71 to 84 K/ps, with its pressure corrected to DFT's, to 45% of their starting temperature, and then to 300 K in a few ps. VASP, in r²SCAN+rVV10 without spin, then relaxed each glass's atoms and volume at 0 K. Springs kept the hot anions from pairing. So fast a quench leaves more disorder than a real glass has, and the composition may really crystallise or unmix.", "cell": "Number 6 of 6. One cell's values scatter about the glass's.", "atoms_in_the_cell": {"Al": 31, "La": 7, "O": 61, "Si": 2}, "structure": {"method": "A learned potential's quench, last relaxed in r²SCAN+rVV10 by our DFT code.", "cubic_cell_side_angstrom": 10.733, "positions_angstrom": {"Al": [[9.85, 4.98, 8.35], [0.85, 6.08, 3.17], [2.99, 5.42, 5.09], [7.06, 0.26, 6.39], [1.72, 9.18, 3.09], [7.3, 3.45, 1.11], [7.39, 9.4, 9.04], [9.93, 5.58, 5.55], [2.66, 0.54, 0.4], [0.04, 9.92, 1.4], [6.98, 0.91, 3.3], [5.75, 8.63, 6.87], [3.3, 8.39, 5.46], [5.04, 9.21, 0.44], [0.82, 3.23, 4.37], [6.99, 4.98, 9.62], [7.21, 6.36, 7.31], [5.73, 6.47, 4.61], [10.08, 8.27, 10.11], [1.02, 7.35, 6.97], [5.27, 4.15, 3.38], [9.87, 4.99, 0.48], [1.27, 7.0, 0.69], [4.1, 6.64, 9.98], [5.75, 9.04, 3.49], [4.8, 1.46, 1.85], [2.81, 2.85, 6.96], [8.0, 10.23, 0.89], [3.06, 9.05, 8.6], [1.44, 0.99, 8.81], [9.98, 9.75, 7.34]], "La": [[3.9, 0.93, 4.89], [7.0, 6.94, 1.42], [2.14, 3.7, 10.47], [7.86, 3.26, 5.7], [9.18, 1.98, 9.14], [5.48, 1.59, 8.99], [8.95, 8.66, 4.51]], "O": [[10.45, 6.59, 10.37], [0.85, 8.75, 0.21], [1.72, 2.63, 8.28], [2.32, 6.94, 5.76], [0.15, 5.81, 7.12], [2.67, 6.1, 0.09], [10.62, 8.51, 6.3], [6.74, 8.98, 10.7], [4.14, 1.71, 7.02], [6.92, 7.46, 3.67], [4.25, 5.53, 3.92], [6.14, 4.85, 7.85], [1.13, 1.34, 10.51], [10.07, 3.95, 4.95], [10.7, 9.4, 3.1], [8.35, 6.07, 6.01], [9.21, 9.01, 8.79], [3.44, 2.16, 0.85], [3.6, 4.45, 6.5], [6.39, 4.69, 4.64], [9.3, 3.55, 7.54], [6.35, 9.54, 5.38], [7.31, 1.72, 7.5], [8.13, 5.18, 0.44], [6.59, 1.82, 1.71], [4.54, 0.13, 0.49], [3.94, 9.0, 7.01], [7.76, 0.29, 10.0], [6.92, 7.94, 8.08], [2.01, 2.47, 5.42], [0.45, 5.37, 1.62], [10.48, 4.11, 9.8], [6.54, 1.32, 5.0], [4.07, 8.41, 9.93], [5.17, 0.09, 3.1], [9.2, 8.91, 0.8], [8.7, 10.32, 6.29], [1.68, 4.81, 4.1], [3.84, 6.28, 8.3], [4.48, 2.6, 3.28], [7.48, 10.0, 2.65], [0.06, 0.38, 8.01], [8.58, 1.75, 3.52], [4.07, 3.72, 8.93], [6.21, 10.21, 7.86], [0.41, 2.32, 2.93], [1.59, 8.2, 8.35], [6.99, 3.24, 10.07], [9.62, 0.61, 1.37], [10.32, 6.63, 4.21], [9.13, 3.17, 1.35], [5.13, 8.33, 1.9], [6.19, 4.51, 1.96], [5.76, 6.88, 6.3], [1.93, 10.38, 1.78], [1.73, 7.46, 2.47], [4.56, 8.01, 4.39], [8.29, 5.77, 8.68], [2.46, 9.64, 4.59], [5.71, 6.03, 10.33], [2.84, 10.71, 9.21]], "Si": [[9.68, 1.97, 2.35], [4.48, 4.89, 7.88]]}}, "density": {"method": "The volume that VASP's r²SCAN+rVV10 gave after the learned potential's quench.", "known_error": "It was 4% from the measured density (root mean square) in 45 oxide glasses and dense films.", "g_per_cm3": 3.82}, "thermal_conductivity": {"method": "Calculated by the harmonic theory of Allen and Feldman, in r²SCAN+rVV10 without spin, by our plane-wave PAW DFT code. That relaxed the cell's atoms again at its volume, to 0.003 eV/Å, and found its force constants by perturbation theory, at 500 eV and Γ. They were interpolated to 4×4×4 wavevectors, with the long-ranged forces of the Born charges. A mode's diffusivity sums its couplings to the others by the heat flux, and we gave that sum's delta function a Gaussian's standard deviation of 1.4 meV, which is four spacings of the lower half of the modes. The modes have Bose–Einstein statistics, and the structure is frozen at every temperature. Anharmonicity, the long free paths of sound waves, any electrons' heat and a film's interfaces are left out.", "known_error": "It usually reads low, and it failed its check on films. For about 55 bulk oxide glasses at room temperature, it gave a median 0.8 of the measured value, and 0.65 to 1.1 for eight in ten. About a quarter of those were measured as diffusivities, which we multiplied by our own heat capacities. For 19 oxide and nitride films the median was 0.8 too, but that range was 0.5 to 1.6, and it predicted the changes between one laboratory's films no better than assuming none. In–Zn and In–Ga–Zn oxides read 0.45 to 0.75, and no oxide of Hf or Zr could be checked. Other temperatures are nearly unchecked, and the cold values can be much lower still, as Si₃N₄'s was at 100 K.", "at_300_k_w_per_m_k": 1.06, "along_x_y_and_z_at_300_k_w_per_m_k": [1.03, 0.998, 1.15], "by_temperature_w_per_m_k": {"100 K": 0.419, "150 K": 0.648, "200 K": 0.827, "250 K": 0.96, "300 K": 1.06, "400 K": 1.18, "500 K": 1.26, "600 K": 1.3}}, "dielectric_response": {"method": "Perturbation theory in r²SCAN+rVV10 by our DFT code, on a shifted 2×2×2 mesh, with the ions' part from the harmonic modes at Γ. One soft mode can dominate that part in a cell.", "known_error": "These weren't themselves checked against measurements. In 356 oxide cells both constants were a median 2% above those of a method in VASP, whose static constant erred by about 25% against measured oxides. That one was 1.6 to 1.8 times too high for five of nine films with much La or Zr, and only 0.4 to 0.6 of the four highest measured constants, those of Nb₂O₅, SrTa₂O₆, LaLuO₃ and a bismuth borate.", "electronic_dielectric_constant": 3.01, "static_dielectric_constant": 9.47, "mean_born_charges_e": {"Al": 2.72, "La": 3.91, "O": -1.94, "Si": 3.16}}, "run_times": ["r²SCAN+rVV10 relaxation, perturbation theory with a field and Allen–Feldman sums in our DFT code (101 atoms): 422 s on 16 vCPUs (AMD EPYC)."]}